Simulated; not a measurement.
{"formula": "Ba2CaPbSe4", "space_group": "P2/m", "property": "refractive index and optical absorption", "method": {"name": "r²SCAN+rVV10 by independent particles, moved to HSE06's gap, without excitons, local fields, phonons or spin–orbit coupling", "program": "dft", "known_error": "In our tests on 54 crystals with direct gaps over 1.2 eV, it missed the refractive index measured below the gap by 3% on average, while Abbe numbers were about a quarter too high, and absorption near the edge was often only half the measured."}, "notes": ["If p, d or f levels of Pb form a band edge, spin–orbit coupling mixes them, which can brighten a weak or forbidden transition, though not one that parity forbids, and can shrink the spread between polarisations.", "The onsets share the error of HSE06's gap. In our tests on 56 compounds of Tl, Pb or Bi, HSE06 without spin–orbit coupling missed the measured gap by 0.5 eV on average, and was usually too wide.", "Coordinates of k are in the reciprocal axes of the conventional cell.", "The remaining notes are on the crystal's structure and ground state.", "The gap in r²SCAN+rVV10 is typically 20 to 30% too narrow, by our tests.", "With spin–orbit coupling a gap in r²SCAN+rVV10 is usually too narrow, so it needn't be nearer the real one than the gap without."], "caution": "Some of these results are doubtful; see the notes after them.", "structure": {"cell": {"a": 7.716, "b": 4.467, "c": 7.774, "beta": 109.41}, "sites": [["Ba", "1a", 0, 0, 0], ["Ba", "1f", 0, 0.5, 0.5], ["Ca", "1e", 0.5, 0.5, 0], ["Pb", "1g", 0.5, 0, 0.5], ["Se", "2m", 0.2725, 0, 0.7634], ["Se", "2n", 0.2689, 0.5, 0.2498]], "relaxed_in": "r²SCAN+rVV10", "starting_structure": "a calculated one from the Alexandria database"}, "values": {"refractive_index_at_long_wavelengths": 2.5, "electronic_permittivity": 6.26, "refractive_index_at_589_nm": 2.71, "refractive_index_at_589_nm_by_polarisation": {"nearly perpendicular to the bc plane": 2.67, "at 10° from c": 2.73, "along b": 2.73}, "birefringence_at_long_wavelengths": 0.045, "birefringence_at_589_nm": 0.066, "abbe_number": 9.1, "onset_of_direct_absorption_at_1_per_μm_eV": 3.03, "onset_above_band_gap_eV": 0.38, "onset_of_direct_absorption_at_10_per_μm_eV": 3.44, "direct_absorption_at_589_nm_per_μm": 0, "efficiency_of_an_ideal_solar_cell_0.5_μm_thick_by_direct_absorption_percent": 3.9}, "ground_state": {"method": "r²SCAN+rVV10", "program": "dft", "energy_above_hull_meV_per_atom": 33, "magnetic_order": "none"}, "notes_on_the_results": {"notes": ["Every transition is moved up by 0.32 eV, which makes the least direct gap 2.89 eV, as in HSE06. The band gap in HSE06 is 2.65 eV, and without phonons nothing is absorbed between the two.", "The transition across r²SCAN+rVV10's least direct gap, at the zone-boundary point k = (0.5, 0, 0), is weak: its Kane energy 2|p|²/m is 0.68 eV, as a mean over polarisations. The first transition at that point whose mean Kane energy is 1 eV or more lies 0.54 eV higher.", "Some polarisation reaches 1 per μm at 2.96 eV, and at 3.27 eV all of them do, a spread of 0.31 eV. The first polarisation lies at 46° from a and the last at 34° from c, 83° apart.", "Up to 10 eV, the mean ε₂, smoothed by 0.1 eV, has a peak of 13 at 4.5 eV.", "Sunlight (AM1.5G) offers 4.5 mA/cm² above the band gap of 2.65 eV, of which a film 500 nm thick on a mirror, with no reflection at its front, absorbs 1.8 by direct transitions. With only the radiative loss of a perfect absorber with that gap, a film's efficiency would be 3.9%.", "Spin–orbit coupling, which is left out, narrows the least direct gap by 0.37 eV, and may move the onsets by as much. The Abbe number would be lower, with the edge so near to blue light. A solar cell's efficiency could be far from this one."]}, "run_times": {"this_property": ["HSE06 single point with band energies (8 atoms, 45 k-points, bands at 10 k-points): 22 s on 16 vCPUs (Intel Xeon).", "r²SCAN+rVV10 single point with independent-particle optics (8 atoms, 80 k-points, 114 bands, k·p interpolation between the k-points): 1.9 min on 4 vCPUs (Intel Xeon).", "r²SCAN+rVV10 single point with independent-particle optics (8 atoms, 80 k-points, 1 k-point for the optics, 34 empty bands): 47 s on 4 vCPUs (Intel Xeon).", "Together these used 17 vCPU-minutes."]}}